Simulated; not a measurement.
{"formula": "Zn2SeS", "space_group": "P3m1", "property": "point defect", "of": {"defect": "N on Se's site"}, "method": {"name": "r²SCAN supercell at one k-point, searched from several starting structures in PBEsol, corrected for its size, and set against HSE06's band edges", "program": "VASP 6.6.1, with our DFT code for the band edges and the permittivity, and pydefect 0.10.1 for the correction", "known_error": "Twenty-four acceptors' levels were 0.26 eV from measured ones on average, and mostly too deep; formation energies were 0.5 eV off for Schottky and Frenkel pairs, nearly all in halides, and a like calculation of neutral oxygen vacancies was 0.8 eV off."}, "notes": ["Charges from +1 to −1 were calculated, in a supercell of 48 atoms whose images lie 10.1 Å apart. There, at one mean-value k-point, away from Γ, VASP relaxed seven defect structures with PBEsol, and then, with r²SCAN, the best at each charge that the defect held. A relaxation stops, often at its first step in the second functional, once it is predicted to gain under 4 meV more in the first or 8 meV in the second, and that gain is counted. One that runs out of steps may have up to 50 meV left. The size correction (after Kumagai and Oba) uses a static permittivity of 8.7 to 9.2 by axis.", "N₂ is taken as no richer than at 1000 K and 1 bar, and all else is at 0 K.", "The remaining notes are on the crystal's structure and ground state.", "The gap in r²SCAN is typically 20 to 30% too narrow, by our tests."], "caution": "Some of these results are doubtful; see the notes after them.", "values": {"host_band_gap_eV": 2.66, "stable_charges": [0, -1], "transition_levels": [{"charges": "0/-1", "above_valence_band_eV": 0.13, "below_conduction_band_eV": 2.53, "kind": "shallow acceptor"}], "formation_energy_with_fermi_level_at_valence_band_top_eV": {"+1": 3.25, "0": 2.62, "-1": 2.75}, "formation_energy_with_fermi_level_in_mid_gap_eV": 1.42, "growth_for_these_energies": {"favours_the_defect": "most", "chemical_potentials_from_elements_at_0_K_eV": {"N": -1.03, "Se": -1.7}, "in_equilibrium_with": ["the phases into which the crystal would decompose, in its place", "N₂ gas at 1000 K and 1 bar", "elemental Zn", "solid ZnS from the Materials Project"]}}, "structure": {"cell": {"a": 3.903, "c": 6.411}, "sites": [["Zn", "1a", 0, 0, 0], ["Zn", "1b", "1/3", "2/3", 0.4775], ["Se", "1a", 0, 0, 0.6166], ["S", "1b", "1/3", "2/3", 0.1136]], "relaxed_in": "r²SCAN", "starting_structure": "a calculated one from the Open Quantum Materials Database"}, "ground_state": {"method": "r²SCAN", "program": "our DFT code", "energy_above_hull_meV_per_atom": 16, "magnetic_order": "none"}, "notes_on_the_results": {"notes": ["Aligned by the mean electrostatic potential, HSE06's valence-band top lies 0.36 eV below r²SCAN's, and its conduction-band bottom 0.21 eV above r²SCAN's, whose gap is 2.09 eV with the supercell's settings. Unless it is said below, a deep level stays put while those edges move, so its depth changes by that edge's shift.", "The level (0/−1) is shallow: no deeper state of its hole was found by a search that began in PBEsol, and a hydrogen-like model with a calculated band mass of 0.75 free-electron masses binds it by roughly 0.13 eV. No positive state was found to be stable in the gap (though the crossing (+1/−1) lies only 0.25 eV inside the valence band).", "At a charge of −1, it has 4 Zn at 1.96 Å, where Se had 4 Zn at 2.42 to 2.46 Å.", "At a charge of +1 it or the atoms near it can rearrange, but the best such structure that was found misses being stable by 0.62 eV where it comes nearest: it has 4 Zn at 1.91 to 1.96 Å, where Se had 4 Zn at 2.42 to 2.46 Å, and 2 S atoms have moved 0.9 Å off their sites.", "These energies put the crystal 16 meV per atom above its competing phases of other formulas, which is within the functional's error, so it is taken as level with them, which narrows the chemical potentials' range or fixes them.", "Only the nearest neighbours are listed, so longer bonds may be left out. HSE06 often makes so wide a gap too narrow, by a few tenths of an eV or, in the widest, by over 2 eV, so levels may lie further from one edge or both than is given, and one just inside the true gap may be missed. The edges' error also passes into the formation energies of charged states, and of those with a shallow or localised carrier.", "The remaining notes are on the crystal's structure and ground state.", "Another structure of this formula, one from the Materials Project in space group P-4m2, lies 6 meV per atom below the crystal."]}, "run_times": {"this_property": ["Our DFT code, r²SCAN single point (4 atoms, 144 k-points): 4 s on 4 vCPUs (AMD EPYC).", "Our DFT code, HSE06 single point (4 atoms, 144 k-points): 11 s on 16 vCPUs (AMD EPYC).", "Our DFT code, r²SCAN single point with band energies (4 atoms, 288 k-points, bands at 4 k-points): 7 s on 4 vCPUs (AMD EPYC).", "Our DFT code, r²SCAN DFPT Γ-point phonons, permittivity and Born charges with their ground state (4 atoms, 240 k-points, further k-points of its own for the field's response): 36 s on 4 vCPUs (AMD EPYC).", "pydefect, finite-size charge corrections, 6 runs: 2 to 3 s each on 4 vCPUs (AMD EPYC), summing to 16 s.", "Its runs, timed or not, include those on the perfect crystal, and any on an element, but not those behind its hull of competing phases."]}}